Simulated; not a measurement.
{"formula": "Ca2FePdO6", "space_group": "C2/m", "property": "lattice thermal conductivity", "of": {"temperature_K": 300}, "method": {"name": "harmonic phonons by finite displacements in r²SCAN+U", "program": "Our DFT code for the forces and phonopy 4.13 for the interpolation, with our own scripts for the force constants and sums", "known_error": "In our tests of r²SCAN, 11 of 136 crystals with a measured structure had an imaginary mode, and in 7 crystals whose lowest mode was at 20i to 73i cm⁻¹, VASP's lay within 9 cm⁻¹ of it."}, "notes": ["Its magnetic state has less symmetry than its space group, as has any distortion that comes with it, which can split modes, and where it makes two kinds of one named point, the softer is listed.", "The electrons are smeared by 0.15 eV, which weakens any anomaly that comes from the Fermi surface.", "r²SCAN can invent an imaginary mode in a magnetic metal: in our test it gave a stable ferromagnet (hcp Co) a large one, in two programs.", "The k-points can move a metal's low modes far: in our tests a denser mesh raised one by half in one metal, and made a large imaginary one real in another.", "Wavevectors q are in the reciprocal axes of the conventional cell.", "The remaining notes are on the crystal's structure and ground state.", "r²SCAN+U can choose the wrong magnetic order, or give one to a crystal that really has none."], "caution": "Some of these results are doubtful; see the notes after them.", "values": {"conductivity_W_per_m_K": null}, "structure": {"cell": {"a": 9.361, "b": 5.372, "c": 5.467, "beta": 125.19}, "sites": [["Ca", "4i", 0.2508, 0, 0.7645], ["Fe", "2a", 0, 0, 0], ["Pd", "2d", 0, 0.5, 0.5], ["O", "4i", 0.247, 0, 0.3417], ["O", "8j", 0.0557, 0.2478, 0.8105]], "relaxed_in": "r²SCAN+U (U = 2.5 eV on Fe)", "starting_structure": "a calculated one from the Alexandria database"}, "ground_state": {"method": "r²SCAN+U", "program": "our DFT code", "energy_above_hull_meV_per_atom": 63, "magnetic_order": "antiferromagnetic", "kind_of_order_is_decided_in_this_method": false}, "notes_on_the_results": {"notes": ["No conductivity was calculated, since the Boltzmann equation needs every phonon to be real.", "The imaginary modes weren't calculated again with more k-points, although too few can make one where the bands are steep.", "There are imaginary modes at 5 of the 8 wavevectors that were calculated. The lowest calculated mode is 120i cm⁻¹ at the zone-boundary point q = (1, 0, 0). It has 57% of its kinetic energy on O and 43% on Ca. O moves furthest. So the crystal, as calculated, would distort at 0 K, unless zero-point motion prevents it. Heat can make such a structure stable, which harmonic phonons can't show.", "The remaining notes are on the crystal's structure and ground state.", "The crystal's relaxation began in space group R-3 with 10 atoms in the primitive cell, and didn't keep that symmetry.", "Another structure of this formula, one from Alexandria in space group P2_1/c, lies 20 meV per atom below the crystal.", "The magnetic order is undecided, since the states that were compared may fill their orbitals differently.", "Against the structure on which the magnetic orders were first compared, the lowest one's relaxation strains the crystal by up to 2.7% and shifts atoms by up to 0.34 Å.", "The crystal comes out as a metal with its U, which suits insulators: a U favours moments, and an order of charges or orbitals that would open a gap can be missed."]}, "run_times": {"this_property": ["Our DFT code, r²SCAN+U single point, 151 runs (spin-polarised): from 37 s (20 atoms, 256 k-points) to 6.6 min (40 atoms, 128 k-points) on 16 vCPUs, summing to 7.0 h.", "phonopy, phonon spectrum and thermal properties from given force constants (10 atoms): 2 s on 4 vCPUs (AMD EPYC).", "phonopy, phonon density of states from given force constants (10 atoms): 1 s on 4 vCPUs (AMD EPYC).", "Together these used 112 vCPU-hours."]}}